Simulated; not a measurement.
{"material": "amorphous Al₀.₈Ga₀.₂O₁.₅ on monolayer MoSe₂", "family": "amorphous insulators on monolayer channels", "design": {"channel": "MoSe2", "host": "Al", "guest": "Ga", "share": 0.2, "nitrogen": 0}, "what": "one periodic stack of amorphous Al₀.₈Ga₀.₂O₁.₅ and monolayer MoSe₂, with two interfaces", "formula": "Al48Ga12Mo12H8O94Se24", "method": "A stack is periodic, with one perfect trigonal prismatic sheet of 12 formula units between the two faces of a film of the insulator. The film was melted and quenched alone by the learned potential PET-MAD, with every mass set to 25 u, and four hydrogens on each face, which extra anions balance (two H₂O in an oxide). Restraints kept it within 21 Å, the anions apart, and each hydrogen on an anion near its face. That potential, with D3's dispersion, laid the sheet on the film and set the stack's height. Then r²SCAN+rVV10 relaxed its atoms for up to about eight steps at Γ, and r²SCAN at one other k-point lined up the sheet and the film's middle by the potentials at their atoms. The insulator's edges are medians over 6 cells of the glass alone, which PET-MAD quenched and r²SCAN relaxed. They are from PBE0 with 1/ε∞ of exact exchange, in one snapshot of PET-MAD's zero-point and 300 K vibrations. The sheet is cut from the 2H crystal, as r²SCAN+rVV10 relaxes that. Its edges are the free sheet's in HSE06, each moved as spin–orbit coupling moves r²SCAN's. The code is our DFT code, but for the crystal, the spin–orbit shifts and the glass's ε∞, which are VASP's.", "check_against_measurements": {"summary": "This method failed its check, against 20 barriers for holes by photoemission on MoS₂ and WS₂ of one or more layers. A change of insulator was 1.31 eV off (root mean square), where 0.5 was allowed and predicting no change gives 1.28. The values were 1.0 eV off, and the worst, one each of TiO₂ and ZnO, 2.5 eV. Three changes of channel on silica were 0.95 eV off, against 0.57. Six conduction edges by internal photoemission were from 0.4 eV too low to 1.4 eV too high. These figures are from before hydrogen was tethered to the anions in the melt. The channel's gap, which the barrier for electrons subtracts, is unchecked, as are the density, the permittivity and the bonds.", "properties": {}}, "caveats": ["The barriers rest on the dipoles of the film's faces, which the potential and the assumed amount of hydrogen set, and the standard errors leave that out. The potential feels no long-range field, and nothing keeps a film unpolarised. So a stack's barriers are for the film's middle, between faces whose own can differ by 2 eV. An insulator that is grown on a sheet may meet it quite differently, and its screening of the sheet's gap isn't included.", "A stack has a gap if r²SCAN gives it over 0.3 eV at its one k-point. The others are averaged in, and the mean is unsound if they are the majority.", "By our own rule, a cell is partly crystallised if its cations' strongest Bragg peak is over half a perfect crystal's. Glassy ones have 0.15 to 0.4 of it, and some lie between.", "The hybrid's gaps of these glasses can miss those of real films by about 2 eV either way. Silica's is 9.9 eV against a measured 8.9 (Afanas'ev and Stesmans, 2000).", "The quick quench leaves defects in some films, such as molecules of water, or silicon with under four anions."], "this_stack": {"electron_barrier_ev": 0.401, "hole_barrier_ev": 4.401, "r2scan_gap_at_one_k_point_ev": 1.56}, "mean_of_all_stacks": {"electron_barrier_ev": 1.09, "hole_barrier_ev": 3.712, "percent_with_a_gap": 100.0}, "partly_crystallised": false, "strongest_bragg_peak_of_the_cations": 0.208, "closest_pair_across_without_hydrogen": {"atoms": "Se–O", "angstrom": 2.83}, "hydrogens_on_no_anion": 0, "oxygens_with_two_or_more_hydrogens": 0, "quench_ps": 14.7, "structure_from_learned_potential": {"lattice_angstrom": [[11.46, 0.0, 0.0], [-5.73, 9.924, 0.0], [0.0, 0.0, 27.014]], "sites_fractional": [["Mo", 0.1626, 0.6837, 0.0549], ["Se", 0.8298, 0.3496, 0.9943], ["Se", 0.8283, 0.3502, 0.1169], ["Mo", 0.3298, 0.016, 0.0555], ["Se", 0.9957, 0.6824, 0.9936], ["Se", 0.9957, 0.6832, 0.1161], ["Mo", 0.1627, 0.1836, 0.0553], ["Se", 0.8287, 0.8503, 0.9941], ["Se", 0.8295, 0.8496, 0.1162], ["Mo", 0.3298, 0.5168, 0.0548], ["Se", 0.9963, 0.1856, 0.995], ["Se", 0.9968, 0.1834, 0.1171], ["Mo", 0.4962, 0.8498, 0.0552], ["Se", 0.1619, 0.5158, 0.994], ["Se", 0.1644, 0.5189, 0.1161], ["Mo", 0.4956, 0.35, 0.0549], ["Se", 0.1642, 0.017, 0.9946], ["Se", 0.1609, 0.0151, 0.1158], ["Mo", 0.6624, 0.6829, 0.055], ["Se", 0.3283, 0.3492, 0.9934], ["Se", 0.3294, 0.3505, 0.1162], ["Mo", 0.8298, 0.0174, 0.0554], ["Se", 0.4965, 0.6836, 0.9935], ["Se", 0.496, 0.6829, 0.1163], ["Mo", 0.663, 0.1832, 0.0553], ["Se", 0.3297, 0.85, 0.9939], ["Se", 0.3291, 0.8493, 0.1165], ["Mo", 0.8291, 0.5163, 0.0551], ["Se", 0.496, 0.1827, 0.994], ["Se", 0.4966, 0.1842, 0.1162], ["Mo", 0.9956, 0.8489, 0.0547], ["Se", 0.6626, 0.5164, 0.9937], ["Se", 0.662, 0.5164, 0.1162], ["Mo", 0.9959, 0.3506, 0.0561], ["Se", 0.6634, 0.017, 0.9941], ["Se", 0.6626, 0.0164, 0.1165], ["Al", 0.5438, 0.6791, 0.4604], ["Al", 0.3779, 0.6086, 0.813], ["O", 0.1593, 0.8299, 0.7733], ["O", 0.3041, 0.0981, 0.6662], ["O", 0.199, 0.8203, 0.313], ["O", 0.2467, 0.7055, 0.4747], ["O", 0.2104, 0.2195, 0.4041], ["Ga", 0.6626, 0.8121, 0.7712], ["O", 0.0348, 0.754, 0.4142], ["O", 0.1677, 0.8384, 0.6412], ["Al", 0.0212, 0.8597, 0.7717], ["O", 0.7339, 0.9242, 0.6281], ["O", 0.5096, 0.4238, 0.8401], ["Al", 0.3709, 0.7341, 0.5251], ["Ga", 0.1525, 0.0323, 0.4205], ["O", 0.0239, 0.0555, 0.9115], ["Al", 0.1533, 0.9859, 0.6296], ["Al", 0.3395, 0.8736, 0.6329], ["Al", 0.3006, 0.3608, 0.4446], ["O", 0.4258, 0.1276, 0.3], ["O", 0.5508, 0.8291, 0.4946], ["Al", 0.8666, 0.7514, 0.4034], ["O", 0.2645, 0.0475, 0.4738], ["O", 0.6297, 0.5653, 0.7362], ["O", 0.7515, 0.7285, 0.5573], ["Al", 0.5201, 0.8854, 0.3974], ["O", 0.3367, 0.7145, 0.7772], ["Al", 0.8267, 0.4333, 0.373], ["O", 0.9401, 0.3844, 0.4017], ["Al", 0.1078, 0.3504, 0.815], ["Al", 0.8716, 0.0413, 0.4137], ["O", 0.1807, 0.0518, 0.5721], ["Al", 0.2732, 0.6085, 0.4292], ["O", 0.2871, 0.4161, 0.5977], ["O", 0.9912, 0.3117, 0.5359], ["O", 0.8643, 0.4089, 0.6904], ["O", 0.8064, 0.8415, 0.7254], ["O", 0.5132, 0.0085, 0.4398], ["O", 0.0791, 0.3824, 0.6475], ["O", 0.9681, 0.9152, 0.8215], ["O", 0.2035, 0.6266, 0.3741], ["O", 0.5209, 0.7142, 0.7188], ["Al", 0.65, 0.5093, 0.7961], ["O", 0.4894, 0.2041, 0.8533], ["O", 0.6905, 0.9449, 0.4131], ["O", 0.8542, 0.1457, 0.4622], ["O", 0.3515, 0.2056, 0.7706], ["Ga", 0.0823, 0.4476, 0.5836], ["Al", 0.5701, 0.2783, 0.3207], ["O", 0.7484, 0.2084, 0.7539], ["Al", 0.9713, 0.0143, 0.696], ["O", 0.5282, 0.3794, 0.3611], ["O", 0.9045, 0.7757, 0.3397], ["Al", 0.7031, 0.3162, 0.7217], ["O", 0.4152, 0.5911, 0.5115], ["Al", 0.508, 0.0494, 0.56], ["Al", 0.6031, 0.0417, 0.7509], ["Al", 0.3229, 0.686, 0.7104], ["Al", 0.384, 0.4421, 0.5448], ["Al", 0.0276, 0.4362, 0.7022], ["O", 0.5298, 0.2741, 0.4535], ["Al", 0.35, 0.331, 0.8085], ["O", 0.3837, 0.8755, 0.559], ["O", 0.7305, 0.7284, 0.4494], ["O", 0.4294, 0.8869, 0.3446], ["O", 0.3669, 0.3507, 0.6906], ["O", 0.9641, 0.9452, 0.4236], ["O", 0.528, 0.1505, 0.7242], ["Al", 0.2538, 0.171, 0.7139], ["Al", 0.6574, 0.0055, 0.4744], ["O", 0.1842, 0.1507, 0.3034], ["Al", 0.5862, 0.3467, 0.5225], ["O", 0.3931, 0.7546, 0.6442], ["O", 0.1446, 0.3767, 0.3251], ["O", 0.0956, 0.0103, 0.7343], ["O", 0.2921, 0.6267, 0.2781], ["O", 0.9495, 0.1872, 0.8258], ["O", 0.634, 0.3136, 0.6569], ["Al", 0.4786, 0.1633, 0.664], ["O", 0.1695, 0.3757, 0.2187], ["O", 0.1857, 0.2479, 0.8288], ["Al", 0.4907, 0.183, 0.7879], ["Al", 0.2919, 0.7298, 0.3218], ["Al", 0.8681, 0.1619, 0.7676], ["O", 0.9407, 0.6816, 0.5138], ["Al", 0.2204, 0.3486, 0.659], ["O", 0.9608, 0.5392, 0.3289], ["O", 0.9793, 0.4963, 0.4858], ["O", 0.6302, 0.654, 0.3179], ["O", 0.7095, 0.9883, 0.7816], ["Al", 0.3228, 0.8612, 0.7741], ["O", 0.8826, 0.0299, 0.5458], ["O", 0.2463, 0.6072, 0.5718], ["O", 0.5605, 0.3701, 0.2694], ["O", 0.4776, 0.0431, 0.6242], ["Ga", 0.3628, 0.2476, 0.2652], ["Al", 0.2919, 0.1397, 0.5283], ["O", 0.3725, 0.4154, 0.285], ["O", 0.806, 0.6373, 0.8147], ["O", 0.4619, 0.1724, 0.541], ["O", 0.1376, 0.6124, 0.7038], ["O", 0.9579, 0.5049, 0.5933], ["Al", 0.3498, 0.5914, 0.6188], ["O", 0.7052, 0.2849, 0.3481], ["O", 0.7327, 0.3721, 0.555], ["Al", 0.1233, 0.7605, 0.705], ["Ga", 0.0623, 0.4609, 0.3516], ["O", 0.5334, 0.4458, 0.5641], ["O", 0.682, 0.4993, 0.4878], ["O", 0.4457, 0.7086, 0.413], ["O", 0.3037, 0.0308, 0.3884], ["Al", 0.4227, 0.099, 0.4401], ["O", 0.5558, 0.7018, 0.8204], ["Ga", 0.5782, 0.8103, 0.6605], ["Ga", 0.7951, 0.3644, 0.6232], ["O", 0.6647, 0.0906, 0.531], ["O", 0.2922, 0.1589, 0.2088], ["O", 0.976, 0.9303, 0.6393], ["Al", 0.2518, 0.4618, 0.2712], ["O", 0.6416, 0.3587, 0.7753], ["O", 0.2239, 0.501, 0.8422], ["Ga", 0.0263, 0.0817, 0.8455], ["Al", 0.7662, 0.0746, 0.6601], ["O", 0.7757, 0.5429, 0.3998], ["Al", 0.119, 0.2197, 0.3483], ["Al", 0.5374, 0.485, 0.3093], ["Ga", 0.0273, 0.7227, 0.3405], ["O", 0.6105, 0.9807, 0.6906], ["Ga", 0.0697, 0.6794, 0.4681], ["Al", 0.3384, 0.9791, 0.3327], ["O", 0.1892, 0.4316, 0.4437], ["Ga", 0.854, 0.9006, 0.5881], ["Al", 0.782, 0.6707, 0.5017], ["Al", 0.789, 0.6837, 0.7044], ["Al", 0.4562, 0.5191, 0.7172], ["O", 0.8036, 0.198, 0.6142], ["O", 0.4729, 0.4934, 0.4363], ["Al", 0.5993, 0.4415, 0.423], ["O", 0.526, 0.6491, 0.6179], ["O", 0.1264, 0.1787, 0.6755], ["O", 0.8868, 0.1066, 0.706], ["Al", 0.8416, 0.1547, 0.5524], ["O", 0.4663, 0.0052, 0.7945], ["O", 0.9541, 0.1331, 0.3632], ["O", 0.3703, 0.4725, 0.775], ["O", 0.3248, 0.8538, 0.7071], ["Al", 0.8881, 0.5103, 0.5357], ["O", 0.3128, 0.5307, 0.6834], ["O", 0.747, 0.6174, 0.6459], ["Al", 0.6396, 0.5965, 0.5995], ["Ga", 0.9851, 0.3397, 0.4646], ["O", 0.3063, 0.2973, 0.5057], ["O", 0.0339, 0.3482, 0.7554], ["O", 0.9572, 0.7308, 0.721], ["H", 0.1129, 0.4013, 0.2014], ["H", 0.1202, 0.0892, 0.2796], ["H", 0.7281, 0.6992, 0.3166], ["H", 0.3497, 0.1267, 0.1964], ["H", 0.5195, 0.3508, 0.8577], ["H", 0.4784, 0.1329, 0.8749], ["H", 0.8175, 0.7073, 0.8374], ["H", 0.9911, 0.9604, 0.914]]}, "structure_after_r2scan": {"lattice_angstrom": [[11.46, 0.0, 0.0], [-5.73, 9.924, 0.0], [0.0, 0.0, 27.014]], "sites_fractional": [["Mo", 0.1611, 0.6875, 0.0533], ["Se", 0.828, 0.3534, 0.9919], ["Se", 0.8274, 0.3541, 0.1153], ["Mo", 0.3281, 0.0196, 0.0539], ["Se", 0.9941, 0.6864, 0.9915], ["Se", 0.9939, 0.6869, 0.1146], ["Mo", 0.1611, 0.1873, 0.0533], ["Se", 0.8264, 0.8532, 0.9919], ["Se", 0.8276, 0.8535, 0.1145], ["Mo", 0.3279, 0.5203, 0.0529], ["Se", 0.9948, 0.1898, 0.9924], ["Se", 0.9945, 0.1867, 0.1151], ["Mo", 0.4945, 0.8535, 0.0533], ["Se", 0.1603, 0.5201, 0.9918], ["Se", 0.1622, 0.5217, 0.1145], ["Mo", 0.4939, 0.354, 0.0531], ["Se", 0.1638, 0.0208, 0.9926], ["Se", 0.1588, 0.0186, 0.1144], ["Mo", 0.6604, 0.6865, 0.0532], ["Se", 0.3271, 0.3532, 0.9912], ["Se", 0.3276, 0.3544, 0.1146], ["Mo", 0.8282, 0.0211, 0.0532], ["Se", 0.4942, 0.687, 0.9914], ["Se", 0.4941, 0.6864, 0.1147], ["Mo", 0.6618, 0.1871, 0.0535], ["Se", 0.3279, 0.8539, 0.9918], ["Se", 0.328, 0.853, 0.1152], ["Mo", 0.8272, 0.52, 0.0532], ["Se", 0.4944, 0.1864, 0.9922], ["Se", 0.4954, 0.188, 0.1147], ["Mo", 0.994, 0.853, 0.0529], ["Se", 0.6607, 0.5201, 0.9915], ["Se", 0.6605, 0.5203, 0.1147], ["Mo", 0.9941, 0.3543, 0.054], ["Se", 0.6614, 0.0207, 0.9917], ["Se", 0.6614, 0.02, 0.1148], ["Al", 0.5432, 0.6791, 0.461], ["Al", 0.3796, 0.604, 0.8137], ["O", 0.1603, 0.8273, 0.7742], ["O", 0.3051, 0.0955, 0.6664], ["O", 0.1982, 0.8213, 0.3137], ["O", 0.2464, 0.7047, 0.4756], ["O", 0.2093, 0.2187, 0.4047], ["Ga", 0.6654, 0.8093, 0.7716], ["O", 0.0343, 0.7532, 0.4148], ["O", 0.1698, 0.8364, 0.6417], ["Al", 0.0234, 0.8582, 0.7718], ["O", 0.7351, 0.9244, 0.6281], ["O", 0.507, 0.4215, 0.8402], ["Al", 0.3717, 0.734, 0.5259], ["Ga", 0.1522, 0.0322, 0.421], ["O", 0.0189, 0.0484, 0.9108], ["Al", 0.1538, 0.983, 0.6301], ["Al", 0.342, 0.8723, 0.6332], ["Al", 0.3, 0.3603, 0.4449], ["O", 0.4272, 0.1305, 0.3011], ["O", 0.5515, 0.8299, 0.4949], ["Al", 0.8651, 0.7495, 0.4039], ["O", 0.2649, 0.0489, 0.4741], ["O", 0.6298, 0.5627, 0.7354], ["O", 0.7497, 0.7262, 0.5582], ["Al", 0.5197, 0.8858, 0.3977], ["O", 0.3379, 0.7112, 0.7784], ["Al", 0.8272, 0.4345, 0.3744], ["O", 0.9416, 0.3861, 0.4026], ["Al", 0.107, 0.3468, 0.8156], ["Al", 0.8714, 0.0417, 0.4137], ["O", 0.1824, 0.0491, 0.5724], ["Al", 0.2725, 0.6087, 0.4296], ["O", 0.2873, 0.4152, 0.5979], ["O", 0.992, 0.3109, 0.5365], ["O", 0.8652, 0.4068, 0.6913], ["O", 0.8043, 0.8374, 0.7232], ["O", 0.5133, 0.0092, 0.44], ["O", 0.0791, 0.3798, 0.6481], ["O", 0.9616, 0.9128, 0.8189], ["O", 0.2017, 0.628, 0.3751], ["O", 0.5195, 0.7121, 0.7196], ["Al", 0.6475, 0.5073, 0.7963], ["O", 0.4826, 0.2003, 0.8535], ["O", 0.6903, 0.9456, 0.413], ["O", 0.8543, 0.1462, 0.4623], ["O", 0.3515, 0.2031, 0.7701], ["Ga", 0.0849, 0.446, 0.5845], ["Al", 0.5706, 0.2807, 0.3215], ["O", 0.7495, 0.2061, 0.7542], ["Al", 0.9703, 0.0099, 0.6958], ["O", 0.5274, 0.381, 0.3622], ["O", 0.9039, 0.7762, 0.3404], ["Al", 0.7036, 0.3143, 0.7227], ["O", 0.4178, 0.5923, 0.513], ["Al", 0.5086, 0.0492, 0.5605], ["Al", 0.6041, 0.0392, 0.7516], ["Al", 0.3257, 0.6845, 0.7115], ["Al", 0.3856, 0.442, 0.5453], ["Al", 0.029, 0.4346, 0.703], ["O", 0.5304, 0.2738, 0.4541], ["Al", 0.348, 0.327, 0.8086], ["O", 0.3845, 0.8751, 0.5596], ["O", 0.7303, 0.7287, 0.4498], ["O", 0.4286, 0.8874, 0.345], ["O", 0.3671, 0.3484, 0.69], ["O", 0.9644, 0.9454, 0.4242], ["O", 0.529, 0.1485, 0.7249], ["Al", 0.2536, 0.1686, 0.7136], ["Al", 0.6583, 0.0059, 0.4746], ["O", 0.1856, 0.1539, 0.303], ["Al", 0.5876, 0.3467, 0.5229], ["O", 0.3968, 0.7545, 0.6444], ["O", 0.1491, 0.3795, 0.328], ["O", 0.0966, 0.0057, 0.733], ["O", 0.2888, 0.6255, 0.2795], ["O", 0.9478, 0.186, 0.8266], ["O", 0.6345, 0.3115, 0.6575], ["Al", 0.4796, 0.161, 0.6649], ["O", 0.1509, 0.3626, 0.2251], ["O", 0.1828, 0.2418, 0.8273], ["Al", 0.49, 0.1802, 0.7886], ["Al", 0.2904, 0.7307, 0.3225], ["Al", 0.869, 0.1596, 0.7681], ["O", 0.9392, 0.68, 0.514], ["Al", 0.2202, 0.346, 0.6592], ["O", 0.9603, 0.5398, 0.3302], ["O", 0.9821, 0.4972, 0.487], ["O", 0.6296, 0.656, 0.3222], ["O", 0.7104, 0.985, 0.7817], ["Al", 0.3237, 0.8578, 0.7756], ["O", 0.8827, 0.0291, 0.5456], ["O", 0.2481, 0.6069, 0.5728], ["O", 0.5639, 0.3755, 0.2709], ["O", 0.4795, 0.0422, 0.6246], ["Ga", 0.3672, 0.2543, 0.2645], ["Al", 0.293, 0.14, 0.5289], ["O", 0.3746, 0.4202, 0.2854], ["O", 0.8045, 0.6346, 0.8143], ["O", 0.4631, 0.1725, 0.5415], ["O", 0.1395, 0.6106, 0.7044], ["O", 0.9612, 0.5044, 0.5945], ["Al", 0.3527, 0.5908, 0.6197], ["O", 0.7046, 0.2869, 0.3497], ["O", 0.7353, 0.3742, 0.5552], ["Al", 0.1256, 0.7588, 0.7056], ["Ga", 0.0625, 0.4616, 0.3518], ["O", 0.5331, 0.4429, 0.5654], ["O", 0.6775, 0.4996, 0.4882], ["O", 0.4449, 0.7091, 0.4136], ["O", 0.3027, 0.0303, 0.3887], ["Al", 0.4223, 0.099, 0.4403], ["O", 0.5583, 0.6948, 0.8195], ["Ga", 0.5816, 0.8096, 0.6618], ["Ga", 0.7967, 0.3644, 0.6242], ["O", 0.6653, 0.0908, 0.5314], ["O", 0.2918, 0.1633, 0.2096], ["O", 0.9763, 0.9277, 0.6389], ["Al", 0.2493, 0.461, 0.2722], ["O", 0.6412, 0.3568, 0.7759], ["O", 0.2261, 0.496, 0.8428], ["Ga", 0.0221, 0.0776, 0.8456], ["Al", 0.7672, 0.0742, 0.6608], ["O", 0.7751, 0.5435, 0.4009], ["Al", 0.1188, 0.2192, 0.3483], ["Al", 0.5378, 0.4879, 0.3107], ["Ga", 0.0266, 0.7235, 0.3404], ["O", 0.6117, 0.9794, 0.6912], ["Ga", 0.0696, 0.6791, 0.4685], ["Al", 0.3382, 0.9808, 0.3325], ["O", 0.1898, 0.4323, 0.4448], ["Ga", 0.8541, 0.8995, 0.588], ["Al", 0.7808, 0.6702, 0.5023], ["Al", 0.7905, 0.6798, 0.7041], ["Al", 0.4565, 0.5167, 0.7169], ["O", 0.8045, 0.1973, 0.6147], ["O", 0.4711, 0.494, 0.4366], ["Al", 0.5978, 0.4418, 0.4239], ["O", 0.5286, 0.6448, 0.6206], ["O", 0.1261, 0.1757, 0.675], ["O", 0.8879, 0.1036, 0.7065], ["Al", 0.842, 0.1541, 0.5528], ["O", 0.4677, 0.003, 0.795], ["O", 0.9541, 0.1328, 0.3633], ["O", 0.3702, 0.4688, 0.7744], ["O", 0.3266, 0.8511, 0.7082], ["Al", 0.8923, 0.5118, 0.5373], ["O", 0.3127, 0.5287, 0.6837], ["O", 0.7534, 0.6123, 0.6455], ["Al", 0.6415, 0.5928, 0.6009], ["Ga", 0.9866, 0.3403, 0.4652], ["O", 0.3073, 0.2977, 0.506], ["O", 0.0354, 0.3461, 0.7557], ["O", 0.9591, 0.729, 0.7212], ["H", 0.133, 0.3946, 0.1949], ["H", 0.1248, 0.1018, 0.2765], ["H", 0.7265, 0.7056, 0.3174], ["H", 0.3541, 0.146, 0.1914], ["H", 0.5169, 0.3493, 0.8582], ["H", 0.4823, 0.1381, 0.8772], ["H", 0.8178, 0.7031, 0.8379], ["H", 0.9867, 0.9533, 0.9136]]}, "definitions": "The barrier for holes is the channel's valence edge less the insulator's, and that for electrons is the insulator's conduction edge less the channel's. By our own rule, the glass's valence edge passes over one filled level for every 20 anions, which in oxides usually puts it 0.2 to 0.7 eV under the highest, and with nitrogen can put it further. Its conduction edge passes over up to as many empty levels that are spread over fewer than ten atoms.", "run_times": ["r²SCAN and HSE06 on the channel in our DFT code, 2 runs (3 to 12 atoms): 10 to 58 s each on 16 vCPUs (AMD EPYC).", "melt, quench and vibrations of the glass with PET-MAD, 6 runs (125 atoms): 2,874 to 4,564 s each on 4 vCPUs (AMD EPYC).", "r²SCAN relaxation of the glass in our DFT code, 6 runs (125 atoms): 117 to 201 s each on 16 vCPUs (AMD EPYC).", "levels of the glass in our DFT code, once with HSE06 and twice with dielectric-dependent PBE0, 6 runs (125 atoms): 174 to 413 s each on 16 vCPUs (AMD EPYC, Intel Xeon).", "melt and quench of the film with PET-MAD, 16 runs (162 atoms): 1,390 to 3,641 s each on 4 vCPUs (AMD EPYC, Intel Xeon).", "relaxation of the sheet on the film with PET-MAD and D3, 16 runs (198 atoms): 428 to 922 s each on 4 vCPUs (AMD EPYC, Intel Xeon).", "r²SCAN+rVV10 relaxation of the stack in our DFT code, 16 runs (198 atoms): 62 to 133 s each on 16 vCPUs (AMD EPYC)."]}